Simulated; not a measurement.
{"formula": "Li4Y3ScTe8", "space_group": "R-3m", "property": "electric field gradients and quadrupole couplings", "method": {"name": "r²SCAN+rVV10", "program": "dft", "known_error": "In our tests on 74 crystals, 83 quadrupole couplings of various elements lay typically 10% from the measured ones, and within 25% four times in five, though small ones can be far off."}, "notes": ["The gradients are for atoms at rest. Vzz is the tensor's principal value of largest size. A coupling is the size of eQVzz/h, for the isotope's tabulated quadrupole moment Q (Stone, IAEA, INDC(NDS)-0833, 2021). A site's number counts its element's sites in the structure's order.", "Spin–orbit coupling is left out, which can move the gradients at and beside Te. In our tests it moved some heavy elements' by next to nothing, and Bi's in Bi₂Se₃ by over half.", "The remaining notes are on the crystal's structure and ground state.", "Without spin–orbit coupling, a narrow gap in r²SCAN+rVV10 of a compound of Sb, Te, Hg or Tl can be too wide as well as too narrow.", "With spin–orbit coupling a gap in r²SCAN+rVV10 is usually too narrow, so it needn't be nearer the real one than the gap without."], "values": {"sites": {"Li1": {"Vzz_1e21_V_per_m2": 0.007, "asymmetry": 0.0, "isotope": "7Li", "quadrupole_coupling_size_MHz": 0.007, "highest_NQR_line_MHz": 0.0035}, "Li2": {"Vzz_1e21_V_per_m2": 0.008, "asymmetry": 0.18, "isotope": "7Li", "quadrupole_coupling_size_MHz": 0.0074, "highest_NQR_line_MHz": 0.0037}, "Y": {"Vzz_1e21_V_per_m2": -0.56, "asymmetry": 0.7}, "Sc": {"Vzz_1e21_V_per_m2": -0.43, "asymmetry": 0.0, "Vzz_axis": "along c", "isotope": "45Sc", "quadrupole_coupling_size_MHz": 2.3, "highest_NQR_line_MHz": 0.494}, "Te1": {"Vzz_1e21_V_per_m2": 0.66, "asymmetry": 0.0}, "Te2": {"Vzz_1e21_V_per_m2": 5.49, "asymmetry": 0.08}}}, "structure": {"cell": {"a": 8.568, "c": 20.997}, "sites": [["Li", "3a", 0, 0, 0], ["Li", "9e", 0.5, 0, 0], ["Y", "9d", 0.5, 0, 0.5], ["Sc", "3b", 0, 0, 0.5], ["Te", "6c", 0, 0, 0.2524], ["Te", "18h", 0.1616, 0.8384, 0.5835]], "relaxed_in": "r²SCAN+rVV10", "starting_structure": "a calculated one from the Alexandria database"}, "ground_state": {"method": "r²SCAN+rVV10", "program": "dft", "energy_above_hull_meV_per_atom": 10, "magnetic_order": "none"}, "run_times": {"this_property": ["r²SCAN+rVV10 single point with electric field gradients (16 atoms, 108 k-points): 47 s on 4 vCPUs (Intel Xeon)."]}}